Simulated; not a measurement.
{"formula": "LaPmO2Cl2", "space_group": "P4mm", "property": "relaxed structure and formation energy", "method": {"name": "r²SCAN", "program": "our DFT code", "known_error": "On compounds of trivalent lanthanides with 4f in the core in our tests, it missed measured volumes by 1.5% and five formation enthalpies by 0.1 eV per atom on average. Its competing phases and elements may have used any of our builds. Put on one zero, their energies agreed within 0.13 meV per atom in nine of ten, but about one magnetic run in fifty ended in another state."}, "notes": ["A learned potential took the relaxation's first steps, and DFT finished it. No distortion of lower symmetry was looked for, except any that an order of spins or orbitals brings, so the crystal may be unstable against one.", "The hull is built from a list of measured and predicted phases of these elements, in the same method. Most of those were relaxed by a learned potential and then loosely by DFT, which in a few left the potential's cell as it was.", "The density takes Pm's mass number as 145.", "A label such as Cl1 counts that element's sites, in the structure's order.", "Our list of phases has no other structure of this formula, so none was compared.", "Pm is calculated as trivalent, with its 4f electrons held in the core, so their moment and levels are left out. Its PAW file is pslibrary's, regenerated with an added f projector that was set by agreement with VASP.", "Holding 4f in the core leaves false steps in formation energy from one lanthanide to the next. In our tests against measurement, and relative to La₂O₃, the sesquioxides in plain r²SCAN are bound too weakly by 0.4 eV for each Pr, 0.25 for Nd and 0.1 for Sm, and too strongly by up to 0.1 for Tb to Er and 0.2 for Tm. Gd's and Lu's, with 4f in the valence, are 0.15 and 0.2 too weak on that scale. The steps are smaller in alloys. The energy above the hull mostly cancels these steps. A frozen 4f shell overstates the lanthanides' contraction. In our r²SCAN tests against measured cells, insulators' volumes were typically 2% too large with Pr or Nd and 1 to 2% too small with Dy to Tm, against 0.5% too large with Y, La or Lu.", "Promethium has no stable isotope, so this crystal is radioactive.", "The gap in r²SCAN is usually too narrow, but the 4f levels that are left out, above all Pr's and Tb's, can really lie inside a wide gap, and make the real one narrower still."], "values": {"formation_energy_eV_per_atom": -3.455, "energy_above_hull_meV_per_atom": 5, "band_gap_eV": 4.73, "gap_is_direct": true, "least_direct_gap_eV": 4.73, "density_g_per_cm3": 5.66, "volume_Å3_per_atom": 18.92, "magnetic_order_without_4f_moments": "none", "dimensions_of_bonding": 3, "is_polar": true, "nearest_neighbours_Å": {"Pm–O": 2.34, "La–O": 2.37, "Pm–Cl": 3.1, "La–Cl": 3.16}, "neighbours": {"La": "4 O at 2.37 Å and 5 Cl (1 at 3.16 and 4 at 3.19 Å) [1 more Cl at 3.70 Å]", "Pm": "4 O at 2.34 Å and 5 Cl (1 at 3.10 and 4 at 3.16 Å) [1 more Cl at 3.76 Å]", "O": "2 Pm at 2.34 Å and 2 La at 2.37 Å", "Cl1": "1 La at 3.16 Å and 4 Pm at 3.16 Å", "Cl2": "1 Pm at 3.10 Å and 4 La at 3.19 Å"}, "shortest_distances_of_other_pairs_Å": {"La–Pm": 3.73}, "lowest_mixture_of_other_formulas": [{"formula": "LaOCl", "space_group": "P4/nmm", "share_of_atoms": 0.5, "formation_energy_eV_per_atom": -3.51, "structure_is_from": "the Materials Project"}, {"formula": "PmOCl", "space_group": "P4/nmm", "share_of_atoms": 0.5, "formation_energy_eV_per_atom": -3.41, "structure_is_by_analogy": true}], "energy_above_that_mixture_meV_per_atom": 5}, "structure": {"cell": {"a": 4.068, "c": 6.859}, "sites": [["La", "1a", 0, 0, 0], ["Pm", "1b", 0.5, 0.5, 0.3471], ["O", "2c", 0.5, 0, 0.1782], ["Cl", "1a", 0, 0, 0.5395], ["Cl", "1b", 0.5, 0.5, 0.7987]], "relaxed_in": "r²SCAN", "before_relaxation": {"source": "a calculated one from the Open Quantum Materials Database", "space_group": "P4mm", "cell": {"a": 4.064, "c": 6.842}, "sites": [["La", "1a", 0, 0, 0], ["Pm", "1b", 0.5, 0.5, 0.3483], ["O", "2c", 0.5, 0, 0.1784], ["Cl", "1a", 0, 0, 0.542], ["Cl", "1b", 0.5, 0.5, 0.7975]]}}, "notes_on_the_results": {"notes": ["Through its 4 O and 5 Cl, La shares faces with 4 La, edges with 8 Pm, and corners with 4 La. Through its 4 O and 5 Cl, Pm shares faces with 4 Pm, edges with 8 La, and corners with 4 Pm.", "The formation energy is relative to double hcp La, double hcp Pm, O₂ molecules and Cl₂ molecules.", "No moments survive from a start with parallel spins.", "The band gap is direct, at Γ."]}, "run_times": {"relaxation_and_ground_state": ["The learned potential PET-OMat, first guess at the structure, which DFT may not use (6 atoms): 11 s on 4 vCPUs (AMD EPYC).", "Our DFT code, r²SCAN single point, 2 runs (6 atoms): 9 s (384 k-points) and 11 s (96 k-points, spin-polarised) on 4 vCPUs (Intel Xeon).", "Our DFT code, r²SCAN relaxation (6 atoms, 96 k-points, 6 steps): 12 s on 4 vCPUs (Intel Xeon).", "Our DFT code, r²SCAN single point with band energies, 2 runs (6 atoms, 72 k-points): 7 s (bands at 22 k-points) and 9 s (bands at 70 k-points) on 4 vCPUs (Intel Xeon).", "Together these used 3.9 vCPU-minutes."]}}